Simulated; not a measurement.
{"formula": "SrCN2", "space_group": "Pnma", "property": "point defect", "of": {"defect": "Mn on Sr's site"}, "method": {"name": "HSE06 supercell at one k-point, with the atoms held where r²SCAN left them after a search in PBEsol, and corrected for its size", "program": "VASP 6.6.1, with our DFT code for the band gap and the permittivities, and pydefect 0.10.1 for the correction", "known_error": "Twelve levels of V to Ni in five semiconductors, none an oxide or halide, lay 0.2 eV too near the valence band on average and up to 0.75."}, "notes": ["Charges from +3 to −3 were calculated, in a supercell of 64 atoms whose images lie 9.6 Å apart. There, at one mean-value k-point, away from Γ, VASP relaxed 44 defect structures with PBEsol, and then, with r²SCAN, the best at each charge that the defect held. A relaxation stops, often at its first step in the second functional, once it is predicted to gain under 4 meV more in the first or 8 meV in the second, and that gain is counted. One that runs out of steps may have up to 50 meV left. The size correction (after Kumagai and Oba) uses a static permittivity of 6.3 to 8.7 by axis.", "Only the nearest neighbours are listed, so longer bonds may be left out.", "The remaining notes are on the crystal's structure and ground state.", "The gap in r²SCAN is typically 20 to 30% too narrow, by our tests."], "caution": "Some of these results are doubtful; see the notes after them.", "structure": {"cell": {"a": 12.448, "b": 3.966, "c": 5.401}, "sites": [["Sr", "4c", 0.1308, 0.25, 0.1131], ["C", "4c", 0.377, 0.25, 0.1143], ["N", "4c", 0.3274, 0.25, 0.9168], ["N", "4c", 0.4234, 0.25, 0.3151]], "relaxed_in": "r²SCAN", "starting_structure": "a calculated one from the Materials Project"}, "values": {"host_band_gap_eV": 4.84, "stable_charges": [2, 1, 0], "transition_levels": [{"charges": "+2/+1", "above_valence_band_eV": 0.01, "below_conduction_band_eV": 4.83}, {"charges": "+1/0", "above_valence_band_eV": 0.96, "below_conduction_band_eV": 3.88}]}, "ground_state": {"method": "r²SCAN", "program": "our DFT code", "energy_above_hull_meV_per_atom": 0, "magnetic_order": "none"}, "notes_on_the_results": {"notes": ["VASP then ran HSE06 on seven of the defect's structures and on the perfect cell, with the atoms held. Those are the states that were stable in r²SCAN or might become so, with any other spin that lay lowest in PBEsol but that neither of the two could hold, and the hybrid hasn't tested any other charge. The valence-band top is the perfect cell's highest level, moved by r²SCAN's step from its k-point to the true top, and the gap of 4.8 eV is HSE06's by our DFT code.", "As the Fermi level rises through the gap, the defect's charge goes from +2 to +1, then 0. (+2/+1) lies 0.01 eV above the valence-band top and 4.83 eV below the conduction-band bottom. (+1/0) lies 0.96 eV above the valence-band top and 3.88 eV below the conduction-band bottom. No negative state was found to be stable in the gap (though the crossing (0/−1) lies only 0.17 eV inside the conduction band).", "Counting from the valence-band top, the study from r²SCAN's energies, in the same gap, has (+2/+1) at 0.53 eV; (+1/0) at 1.31 eV; (0/−2) at 4.79 eV.", "At a charge of +2, with three unpaired electrons and 86% of the atoms' spin on one Mn, it has 6 N at 2.03 to 2.08 Å and 1 C at 2.81 Å, where Sr had 6 N at 2.61 to 2.67 Å and 1 C at 3.06 Å, and 4 N atoms have moved 0.5 to 0.7 Å towards the defect's site. At a charge of +1, with four unpaired electrons and 93% of the atoms' spin on one Mn, it has 5 N at 2.06 to 2.28 Å and 1 C at 2.86 Å, where Sr had 6 N at 2.61 to 2.67 Å and 1 C at 3.06 Å (of which 1 N is now 3.02 Å away), and lies 0.3 Å off the site. At a charge of 0, with five unpaired electrons and 97% of the atoms' spin on one Mn, it has 6 N at 2.30 to 2.57 Å and 1 C at 2.99 Å, where Sr had 6 N at 2.61 to 2.67 Å and 1 C at 3.06 Å.", "In HSE06 some of the charge is in a band at a charge of +3, so that state is left out.", "At a charge of 0, HSE06 leaves a force of 1.3 eV/Å, net of any in the perfect cell, on an atom, so that state might gain up to some tenths of an eV by relaxing.", "Where Mn has a partly filled d or f shell, its levels are less sure, since its structures and spins come from semilocal functionals, and a hybrid too can misplace such a shell. That near the valence-band top, and at so high a charge, (+2/+1) may not lie in the gap at all, given the error of the correction for the cell's size.", "In the study in r²SCAN, the last hole at a charge of +2 is bound hardly more deeply, if at all, than one that traps itself in the perfect crystal, which gains 0.43 eV with its self-interaction avoided. So it may belong or pass to the host, and that charge may not be stable. HSE06 often makes so wide a gap too narrow, by a few tenths of an eV or, in the widest, by over 2 eV, so levels may lie further from one edge or both than is given, and one just inside the true gap may be missed."]}, "run_times": {"this_property": ["Our DFT code, r²SCAN single point (16 atoms, 40 k-points): 4 s on 4 vCPUs (Intel Xeon 6975P-C).", "Our DFT code, HSE06 single point with band energies (16 atoms, 30 k-points, bands at 4 k-points): 36 s on 16 vCPUs (AMD EPYC).", "Our DFT code, r²SCAN single point with band energies (16 atoms, 72 k-points, bands at 4 k-points): 8 s on 4 vCPUs (AMD EPYC 9R45).", "Our DFT code, r²SCAN DFPT Γ-point phonons, permittivity and Born charges with their ground state (16 atoms, 40 k-points, further k-points of its own for the field's response): 26 s on 16 vCPUs (AMD EPYC).", "pydefect, finite-size charge corrections, 54 runs: 2 to 4 s each on 4 vCPUs, summing to 2.1 min.", "Its runs, timed or not, include those on the perfect crystal, and the semilocal search for the defect's structures."]}}